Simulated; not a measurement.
{"formula": "Zr", "space_group": "P6_3/mmc", "property": "relaxed structure and ground state", "method": {"name": "PBE0", "program": "dft", "in_general": "The crystal is relaxed with density functional theory in a plane-wave PAW code, using PBE0, a hybrid functional with a quarter of exact exchange, with spin. DFT starts from a learned potential's guess (PET-MAD or PET-OMat) where that lies near the starting structure, and from the starting structure too where the guess goes far. A few collinear magnetic orders are tried wherever a moment survives, and the relaxation keeps the starting symmetry unless such an order lowers it. All this is at 0 K, for perfectly ordered crystals, without zero-point energy, spin–orbit coupling, a Hubbard U or long-range dispersion forces. Here r²SCAN relaxes each crystal first and searches its magnetic orders. PBE0 then relaxes it again on a coarser k-mesh, and its energy is corrected to the usual mesh by the change that r²SCAN shows between the two. In HSE06, where we tested it, that leaves an error of about 2 meV per atom in an insulator, and up to 20 in a metal. Where both functionals give a crystal no moments and a gap of over 0.15 eV, and r²SCAN shows that the coarser mesh displaces its structure, that is corrected in the same way."}, "notes": ["PBE0 began from r²SCAN's result, and ran on a coarser k-mesh. Its energy is corrected to the usual mesh by the change that r²SCAN shows between the two, which in a metal leaves it uncertain by 5 to 20 meV per atom."], "structure": {"cell": {"a": 3.255, "c": 5.133}, "sites": [["Zr", "2c", "1/3", "2/3", 0.25]], "relaxed_in": "PBE0", "starting_structure": "a measured one from the Crystallography Open Database", "before_relaxation": {"space_group": "P6_3/mmc", "cell": {"a": 3.232, "c": 5.147}, "sites": [["Zr", "2c", "1/3", "2/3", 0.25]]}}, "values": {"volume_Å3_per_atom": 23.55, "density_g_per_cm3": 6.43, "formation_energy_eV_per_atom": 0.0, "band_gap_eV": 0.0, "magnetic_order": "none"}, "measured": ["Measured at an unlisted temperature: a = 3.232 Å and c = 5.147 Å (Wyckoff, Crystal Structures, volume 1, 1963; COD 9008523). The relaxed volume is 1.1% larger."], "notes_on_the_results": {"notes": ["Relaxed Zr: space group P6_3/mmc, 2 atoms in the primitive cell, 23.55 Å³ per atom, 6.43 g/cm³", "Neighbours: Zr has 12 Zr (6 at 3.18 and 6 at 3.26 Å) [anticuboctahedron].", "Formation energy: 0.000 eV per atom, from hcp Zr (space group P6_3/mmc).", "Magnetism: no moments. No lower state with moments came from a search in r²SCAN.", "r²SCAN had relaxed the crystal to 23.50 Å³ per atom.", "Band gap (PBE0): none, so it is a metal."]}, "run_times": {"this_calculation": ["r²SCAN single point, 5 runs (2 atoms): from 4 s (245 k-points, spin-polarised) to 7 s (1,352 k-points, spin-polarised, light settings) on 4 vCPUs, summing to 25 s.", "r²SCAN relaxation, 2 runs (2 atoms): 6 s (2,250 k-points, 5 steps) and 14 s (5,200 k-points, 4 steps) on 4 vCPUs.", "PBE0 relaxation (2 atoms, 1,152 k-points, 4 steps): 89 s on 16 vCPUs (AMD EPYC).", "Together these used 27 vCPU-minutes."]}}